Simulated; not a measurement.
{"formula": "MgCdTe2", "space_group": "P3m1", "property": "point defect", "of": {"defect": "F on Te's site", "site": ["Te", "1b", "1/3", "2/3", 0.1175]}, "method": {"name": "HSE06 supercell at one k-point, with the atoms held where r²SCAN+rVV10 left them after a search in PBEsol, and corrected for its size", "program": "VASP 6.6.1, with our DFT code for the band gap and the permittivities, and pydefect 0.10.1 for the correction", "known_error": "Twenty donors' levels were 0.13 eV from measured ones on average, but the eight deeper than 0.1 eV were 0.3 off and the worst 1.2."}, "notes": ["Charges from +1 to −1 were calculated, in a supercell of 48 atoms whose images lie 11.8 Å apart. There, at one mean-value k-point, away from Γ, VASP relaxed twelve defect structures with PBEsol, and then, with r²SCAN+rVV10, the best at each charge that the defect held. A relaxation stops, often at its first step in the second functional, once it is predicted to gain under 4 meV more in the first or 8 meV in the second, and that gain is counted. One that runs out of steps may have up to 50 meV left. The size correction (after Kumagai and Oba) uses a static permittivity of 8.5 to 8.7 by axis. Of two sites it is on the one that is lowest at a charge of +1, by 0.43 eV in PBEsol. Its other charges were started only there, and on another site its levels may differ.", "Only the nearest neighbours are listed, so longer bonds may be left out.", "The remaining notes are on the crystal's structure and ground state.", "The gap in r²SCAN+rVV10 is typically 20 to 30% too narrow, by our tests.", "With spin–orbit coupling a gap in r²SCAN+rVV10 is usually too narrow, so it needn't be nearer the real one than the gap without."], "caution": "Some of these results are doubtful; see the notes after them.", "structure": {"cell": {"a": 4.584, "c": 7.483}, "sites": [["Mg", "1a", 0, 0, 0], ["Cd", "1b", "1/3", "2/3", 0.4951], ["Te", "1a", 0, 0, 0.6266], ["Te", "1b", "1/3", "2/3", 0.1175]], "relaxed_in": "r²SCAN+rVV10", "starting_structure": "a calculated one from the Alexandria database"}, "values": {"host_band_gap_eV": 2.22, "stable_charges": [1, -1], "transition_levels": [{"charges": "+1/-1", "above_valence_band_eV": 1.76, "below_conduction_band_eV": 0.47}]}, "ground_state": {"method": "r²SCAN+rVV10", "program": "our DFT code", "energy_above_hull_meV_per_atom": 4, "magnetic_order": "none"}, "notes_on_the_results": {"notes": ["VASP then ran HSE06 on three of the defect's structures and on the perfect cell, with the atoms held. Those are the states that were stable in r²SCAN or might become so, and the hybrid hasn't tested any other charge. The valence-band top is the perfect cell's highest level, moved by r²SCAN's step from its k-point to the true top, and the gap of 2.2 eV is HSE06's by our DFT code. These values leave out spin–orbit coupling, which narrows the ground state's gap by 0.25 eV.", "As the Fermi level rises through the gap, the defect's charge goes from +1 to −1. (+1/−1) lies 1.76 eV above the valence-band top and 0.47 eV below the conduction-band bottom. It takes more than one electron at once (negative U), and there the charge 0 lies 0.36 eV higher.", "Counting from the valence-band top, the study from r²SCAN+rVV10's energies, in the same gap, has (+1/−1) at 1.57 eV.", "At a charge of +1, it has 2 Mg at 1.92 Å, where Te had 3 Mg at 2.79 Å and 1 Cd at 2.83 Å (of which 1 Mg is now 4.33 Å away and 1 Cd is now 4.50 Å away), and lies 1.1 Å off the site, and one Cd atom has moved 1.0 Å away from the defect's site. At a charge of −1, it has 2 Mg at 1.91 Å, where Te had 3 Mg at 2.79 Å and 1 Cd at 2.83 Å (of which 1 Mg is now 3.81 Å away and 1 Cd is now 3.19 Å away), and lies 1.6 Å off the site, and one Cd atom has moved 1.2 Å towards the defect's site.", "Another form of this crystal is 1 meV per atom lower, so this one may be unstable to a distortion that this supercell can't hold."]}, "run_times": {"this_property": ["Our DFT code, r²SCAN single point, 2 runs (4 atoms): 5 s (75 k-points) and 7 s (320 k-points) on 4 vCPUs (AMD EPYC).", "Our DFT code, r²SCAN single point with band energies, 3 runs (4 atoms): from 5 s (75 k-points, bands at 7 k-points) to 9 s (75 k-points, bands at 68 k-points) on 4 vCPUs (AMD EPYC), summing to 22 s.", "Our DFT code, HSE06 single point with band energies (4 atoms, 75 k-points, bands at 1 k-point): 17 s on 16 vCPUs (AMD EPYC).", "Our DFT code, r²SCAN DFPT Γ-point phonons, permittivity and Born charges with their ground state (4 atoms, 144 k-points, further k-points of its own for the field's response): 69 s on 4 vCPUs (AMD EPYC).", "pydefect, finite-size charge corrections, 13 runs: 2 to 3 s each on 4 vCPUs, summing to 29 s.", "Its runs, timed or not, include those on the perfect crystal, and the semilocal search for the defect's structures."]}}